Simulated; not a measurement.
{"formula": "Sc3SbTe2", "space_group": "C2/c", "property": "band gap", "method": {"name": "HSE06, without phonons or spin–orbit coupling", "program": "dft", "known_error": "In our tests HSE06 closed several narrow gaps, of up to 0.3 eV, and an optical one of 0.75 eV. A zero can also be false where the real crystal has a lower symmetry."}, "notes": ["The calculation keeps the crystal's symmetry, so it could miss a gap that needs orbitals or charges to order, or atoms to pair."], "values": {"band_gap_eV": 0.0, "band_gap_with_spin_orbit_eV": null}, "structure": {"cell": {"a": 7.183, "b": 12.443, "c": 7.178, "beta": 109.53}, "sites": [["Sc", "4c", 0.25, 0.25, 0], ["Sc", "8f", 0.2347, 0.0791, 0.4975], ["Sb", "4e", 0, 0.9131, 0.25], ["Te", "4e", 0, 0.2538, 0.25], ["Te", "4e", 0, 0.5823, 0.25]], "relaxed_in": "r²SCAN+rVV10", "starting_structure": "a calculated one from the Alexandria database"}, "ground_state": {"method": "r²SCAN+rVV10", "program": "dft", "energy_above_hull_meV_per_atom": 41, "band_gap_eV": 0.0, "band_gap_with_spin_orbit_eV": 0.0, "magnetic_order": "none"}, "notes_on_the_results": {"notes": ["HSE06 with spin–orbit coupling wasn't run, since so plain a metal would have no gap with it either."]}, "run_times": {"this_property": ["HSE06 single point with band energies (12 atoms, 4×4×4 k-mesh, bands at 9 k-points): 56 s on 16 vCPUs (AMD EPYC)."]}}